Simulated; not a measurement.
{"formula": "Ba5Nb4O15", "space_group": "P-3m1", "property": "a calculation that gave no result", "of": "the paramagnet's gap, local moments and mass enhancement, from its d electrons' repulsion", "method": {"name": "DFT+DMFT, starting from the crystal as relaxed in r²SCAN", "program": "Quantum ESPRESSO 7.5", "settings": {"double_counting": "following", "bands": "pbesol", "kelvin": 600, "anion_u": true}, "in_general": "Dynamical mean-field theory solves open d shells' density–density repulsion by quantum Monte Carlo, without magnetic order, spin–orbit coupling or correlations between atoms. It starts from DFT, with a fixed U lowering anions' p levels. U is from linear response (±0.5 eV), and J 70% of the atom's. Gaps are mostly within 1 eV of measurement (Fe₂O₃'s is nearly doubled), γ within about threefold. Some Mott insulators stay metallic. This calculation starts from PBEsol's bands. In our tests its gaps on r²SCAN's and PBEsol's bands differed by up to about 0.8 eV, either way. On r²SCAN's its γ was lower in 9 of 10 metals, typically by 15%, and so further below measurement in 8. On r²SCAN's bands over a third of the high-spin oxides of Mn, Fe and Co didn't settle, and so got no values. On PBEsol's, the fluoride MnF₂'s gap is 2 to 4 eV too narrow. Quantum ESPRESSO gives the bands and U. TRIQS gives the orbitals and lattice sums, and w2dynamics the Monte Carlo, which TRIQS repeats. Our own scripts run the loop, fit the self-energy, and derive gaps, masses and γ."}, "notes": ["Its times may leave out other runs that it had begun."], "structure": {"cell": {"a": 5.811, "c": 11.821}, "sites": [["Ba", "1a", 0, 0, 0], ["Ba", "2d", "1/3", "2/3", 0.2083], ["Ba", "2d", "1/3", "2/3", 0.5708], ["Nb", "2c", 0, 0, 0.317], ["Nb", "2d", "1/3", "2/3", 0.8948], ["O", "3e", 0.5, 0, 0], ["O", "6i", 0.1634, 0.8366, 0.3871], ["O", "6i", 0.1696, 0.8304, 0.8082]], "relaxed_in": "r²SCAN", "starting_structure": "a measured one from the Crystallography Open Database"}, "notes_on_the_results": {"notes": ["In PBEsol without spin, the d shells of Nb1 and Nb2 have under 0.25 states in the nearest 1.5 eV of the filled bands or of the empty ones. That is this method's cut-off, so it finds no open shell to correlate."]}, "run_times": {"this_calculation": ["Quantum ESPRESSO, PBEsol ground state with its orbital projections (24 atoms): 28 s on 16 vCPUs (AMD EPYC)."]}}